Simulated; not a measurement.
{"formula": "Co2Pt", "space_group": "C2/m", "property": "surface energy and work function", "of": {"face": "(1 0 0)", "termination": "CoPt, with 2 Co at 1.29 Å beneath it as cut"}, "method": {"name": "r²SCAN on a slab", "program": "dft", "known_error": "In our r²SCAN tests on four faces of Fe and Ni, work functions were 0.25 to 1.0 eV too low, and Fe's mean surface energy matched measurement; other magnets' are untested."}, "notes": ["The slab was started in the crystal's magnetic order, and no other was tried at the face.", "The surface stress is rough: in our test on one face of a metal, it went from 0.8 to 1.9 N/m with the mesh and the thickness.", "The moments are sizes, for each element's outermost atoms, however deep those lie. Each is within a sphere whose radius is about 0.4 of its atom's shortest bond, so a change in that bond at the face changes the value by that alone.", "The cut breaks 31.0 Co–Pt (2.61 to 2.66 Å), 20.7 Co–Co (2.59 Å) and 10.3 Pt–Pt (2.72 Å) bonds per nm², for the two new faces together.", "The slab is bare and stoichiometric. A learned potential (PET-OMat) chose its cut and starting positions, from which r²SCAN relaxed it. A reconstruction may have been missed, and no other thickness was tried.", "The values leave out spin–orbit coupling.", "The remaining notes are on the crystal's structure and ground state.", "r²SCAN puts the magnetic metals Cr, Fe and Co too low in energy beside many of their compounds, so one that has been made can seem unstable, most of all where that element is among its competing phases.", "r²SCAN can give a metal moments that are too large, or that the real one lacks, and can choose the wrong order."], "values": {"surface_energy_J_per_m2": 2.22, "work_function_eV": 4.71, "tensile_surface_stress_averaged_over_directions_N_per_m": 2.9, "outer_atoms_move_out_from_slab_middle_A": {"Pt": -0.01, "Co": -0.18}, "moment_within_spheres_of_topmost_atoms_μB": {"Co": 2.19, "Pt": 0.41}, "their_moment_within_spheres_in_the_crystal_μB": {"Co": 2.17, "Pt": 0.38}}, "structure": {"cell": {"a": 8.197, "b": 3.702, "c": 5.22, "beta": 107.31}, "sites": [["Co", "2a", 0, 0, 0], ["Co", "2c", 0, 0, 0.5], ["Co", "4i", 0.3314, 0, 0.1619], ["Pt", "4i", 0.3398, 0, 0.6778]], "relaxed_in": "r²SCAN", "starting_structure": "a calculated one from the Alexandria database", "slab": {"atoms": 18, "thickness_A": 11.7, "surface_cell": {"a": 3.7, "b": 5.22, "gamma": 90.0}}}, "ground_state": {"method": "r²SCAN", "program": "dft", "energy_above_hull_meV_per_atom": 47, "magnetic_order": "ferromagnetic"}, "notes_on_the_results": {"notes": ["Another cut of this face gives 2.26 J/m².", "The remaining notes are on the crystal's structure and ground state.", "Another structure of this formula, one from Alexandria in space group Pnma, lies 6 meV per atom below the crystal."]}, "run_times": {"this_property": ["The learned potential PET-OMat, first guess at the structure, which DFT may not use (6 atoms): 10 s on 4 vCPUs (AMD EPYC).", "The learned potential PET-OMat, screening and relaxations of candidate slabs, 3 runs (at most 96 atoms): from 23 s (1 face) to 3.1 min (15 faces) on 16 vCPUs, summing to 4.1 min.", "r²SCAN relaxation in a fixed cell, 5 runs (spin-polarised, cell with vacuum): from 32 s (18 atoms, 70 k-points, 5 steps) to 6.3 min (36 atoms, 35 k-points, 5 steps) on 16 vCPUs, summing to 18 min.", "r²SCAN single point, 10 runs (spin-polarised): from 69 s (6 atoms, 3,150 k-points) to 9.0 min (36 atoms, 104 k-points, cell with vacuum) on 16 vCPUs (Intel Xeon), summing to 32 min.", "Together these used 15 vCPU-hours.", "These runs were for 5 cuts of its faces together."]}}